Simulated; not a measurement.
{"formula": "V4W2Al3C3", "space_group": "C2/c", "property": "electric field gradients and quadrupole couplings", "method": {"name": "r²SCAN", "program": "dft", "known_error": "In our tests on 74 crystals, 83 quadrupole couplings of various elements lay typically 10% from the measured ones, and within 25% four times in five, though small ones can be far off."}, "notes": ["The gradients are for atoms at rest. Vzz is the tensor's principal value of largest size. A coupling is the size of eQVzz/h, for the isotope's tabulated quadrupole moment Q (Stone, IAEA, INDC(NDS)-0833, 2021). A site's number counts its element's sites in the structure's order.", "Spin–orbit coupling is left out, which can move the gradients at and beside W. In our tests it moved some heavy elements' by next to nothing, and Bi's in Bi₂Se₃ by over half.", "We haven't compared a gradient at W with measurement, so the known error doesn't cover it."], "caution": "Some of these results are doubtful; see the notes after them.", "structure": {"cell": {"a": 8.792, "b": 5.076, "c": 13.54, "beta": 102.5}, "sites": [["V", "8f", 0.1118, 0.0833, 0.0857], ["V", "8f", 0.2215, 0.0835, 0.4143], ["W", "8f", 0.0538, 0.4165, 0.9108], ["Al", "4e", 0, 0.9268, 0.25], ["Al", "8f", 0.1718, 0.4116, 0.25], ["C", "4c", 0.25, 0.25, 0], ["C", "8f", 0.0855, 0.2436, 0.5]], "relaxed_in": "r²SCAN", "starting_structure": "a calculated one from the Open Quantum Materials Database"}, "values": {"sites": {"V1": {"Vzz_1e21_V_per_m2": 1.25, "asymmetry": 0.03, "isotope": "51V", "quadrupole_coupling_size_MHz": 1.57, "highest_NQR_line_MHz": 0.336}, "V2": {"Vzz_1e21_V_per_m2": 1.25, "asymmetry": 0.03, "isotope": "51V", "quadrupole_coupling_size_MHz": 1.57, "highest_NQR_line_MHz": 0.336}, "W": {"Vzz_1e21_V_per_m2": 8.92, "asymmetry": 0.0}, "Al1": {"Vzz_1e21_V_per_m2": -3.57, "asymmetry": 0.08, "Vzz_axis": "at 37° to its shortest bond (to V)", "isotope": "27Al", "quadrupole_coupling_size_MHz": 12.7, "highest_NQR_line_MHz": 3.79}, "Al2": {"Vzz_1e21_V_per_m2": -3.57, "asymmetry": 0.09, "Vzz_axis": "at 37° to its shortest bond (to V)", "isotope": "27Al", "quadrupole_coupling_size_MHz": 12.7, "highest_NQR_line_MHz": 3.79}, "C1": {"Vzz_1e21_V_per_m2": -0.19, "asymmetry": 0.83}, "C2": {"Vzz_1e21_V_per_m2": 0.1, "asymmetry": 0.22}}}, "ground_state": {"method": "r²SCAN", "program": "dft", "energy_above_hull_meV_per_atom": 40, "magnetic_order": "none"}, "notes_on_the_results": {"notes": ["By Löwdin's projections, Al1's p orbital along the axis of Vzz holds 0.98 electrons, and the two across it 0.70 each on average; Al2's p orbital along the axis of Vzz holds 0.99 electrons, and the two across it 0.70 each on average. These counts move charge from anions to cations, so they compare only between sites with like neighbours, and to about 0.03 electron. In our tests such counts followed large changes of a gradient, but not always those of about 10%.", "At V1, V2, W, C1 and C2, a coarser mesh of k-points may change the gradient by up to a quarter, or by 0.04 × 10²¹ V/m² where it is small.", "Where the asymmetry is near 1, Vzz's sign and axis say little."]}, "run_times": {"this_property": ["r²SCAN single point with electric field gradients, 2 runs (24 atoms): 20 s (297 k-points) and 34 s (676 k-points) on 16 vCPUs.", "r²SCAN single point (24 atoms, 297 k-points): 29 s on 16 vCPUs (AMD EPYC).", "Together these used 22 vCPU-minutes."]}}